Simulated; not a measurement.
{"formula": "BiScO3", "space_group": "R3c", "property": "point defect", "of": {"defect": "Bi vacancy"}, "method": {"name": "HSE06 supercell at one k-point, with the atoms held where r²SCAN left them after a search in PBEsol, and corrected for its size", "program": "VASP 6.6.1, with our DFT code for the band gap and the permittivities, and pydefect 0.10.1 for the correction"}, "notes": ["Charges from +1 to −3 were calculated, in a supercell of 60 atoms whose images lie 10.0 Å apart. There, at one mean-value k-point, away from Γ, VASP relaxed 28 defect structures with PBEsol, and then, with r²SCAN, the best at each charge that the defect held. A relaxation stops, often at its first step in the second functional, once it is predicted to gain under 4 meV more in the first or 8 meV in the second, and that gain is counted. One that runs out of steps may have up to 50 meV left. The size correction (after Kumagai and Oba) uses a static permittivity of 26 to 40 by axis.", "At a charge of −1 or above, the vacancy's holes can bond the anions around it in many ways. So further starting structures brought those anions together, or moved one towards the empty site. The most promising new structures, if any, were also relaxed in r²SCAN, and count where it finds them clearly lower. A still lower one isn't ruled out.", "In such a compound of Bi, HSE06's gap may be too wide as well as too narrow, and the levels' depths err with it.", "The remaining notes are on the crystal's structure and ground state.", "With spin–orbit coupling a gap in r²SCAN is usually too narrow, so it needn't be nearer the real one than the gap without."], "caution": "Some of these results are doubtful; see the notes after them.", "values": {"host_band_gap_eV": 4.29, "stable_charges": null, "transition_levels": [{"charges": "+1/-1", "above_valence_band_eV": null, "below_conduction_band_eV": null}, {"charges": "-1/-3", "above_valence_band_eV": null, "below_conduction_band_eV": null}]}, "structure": {"cell": {"a": 5.756, "c": 14.423}, "sites": [["Bi", "6a", 0, 0, 0], ["Sc", "6a", 0, 0, 0.2148], ["O", "18b", 0.1013, 0.359, 0.2772]], "relaxed_in": "r²SCAN", "starting_structure": "a calculated one from the Materials Project"}, "ground_state": {"method": "r²SCAN", "program": "our DFT code", "energy_above_hull_meV_per_atom": 27, "magnetic_order": "none"}, "notes_on_the_results": {"notes": ["VASP then ran HSE06 on four of the defect's structures and on the perfect cell, with the atoms held. Those are the states that were stable in r²SCAN or might become so, and the hybrid hasn't tested any other charge. The valence-band top is the perfect cell's highest level, moved by r²SCAN's step from its k-point to the true top, and the gap of 4.3 eV is HSE06's by our DFT code. These values leave out spin–orbit coupling, which narrows the ground state's gap by 0.46 eV.", "As the Fermi level rises through the gap, the defect's charge seems to go from +1 to −1, then −3. (+1/−1) isn't settled, and came out 0.52 eV above the valence-band top and 3.77 eV below the conduction-band bottom. It takes more than one electron at once (negative U), and there the charge 0 lies 0.35 eV higher. (−1/−3) isn't settled: at a charge of −2, the search for a trapped hole found only one that has at most a quarter of its orbital on any one atom, and whose depth this method can't give. Such a carrier can still be a small polaron that one atom shares with its neighbours. By r²SCAN or r²SCAN+rVV10, with the self-interaction taken out, most that we examined had over two thirds of their orbital on seven atoms. Whatever that state's energy, the charges −1 and −3 cross 1.07 eV above the valence-band top and 3.21 eV below the conduction-band bottom. The charge of −1 may not be stable at all, since the state at a charge of −2 may lie lower.", "Counting from the valence-band top, the study from r²SCAN's energies, in the same gap, has (+1/−1) unsettled at 0.38 eV; (−1/−3) unsettled at 1.09 eV. Not all of that study's levels are settled.", "At a charge of −3, its 6 nearest O (at first 2.26 to 2.56 Å away) move by 0.1 to 0.4 Å outwards. At a charge of −1, its 6 nearest O (at first 2.26 to 2.56 Å away) move by 0.1 to 0.4 Å outwards. At a charge of +1, its 6 nearest O (at first 2.26 to 2.56 Å away) move by up to 0.4 Å outwards and 0.4 Å inwards, and two O have formed a bond of 1.43 Å.", "At a charge of 0, HSE06 leaves a force of 1.9 eV/Å, net of any in the perfect cell, on an atom of a localised state that misses being stable by 0.35 eV, so that state might gain up to some tenths of an eV by relaxing.", "Another form of this crystal is 2 meV per atom lower, so this one may be unstable to a distortion that this supercell can't hold.", "The remaining notes are on the crystal's structure and ground state.", "Without spin–orbit coupling, a wide gap in r²SCAN of an oxide of Bi is typically within about 10% of the measured edge of absorption."], "on_the_method": {"known_error": "This sort of defect wasn't checked systematically, but donors' levels deeper than 0.1 eV were 0.3 eV from measured ones on average, and anion vacancies' 0.5 eV."}}, "run_times": {"this_property": ["Our DFT code, r²SCAN single point (10 atoms, 4×4×4 k-mesh): 10 s on 4 vCPUs (Intel Xeon).", "Our DFT code, HSE06 single point with band energies (10 atoms, 50 k-points, bands at 4 k-points): 23 s on 16 vCPUs (AMD EPYC).", "Our DFT code, r²SCAN single point with band energies (10 atoms, 5×5×5 k-mesh, bands at 4 k-points): 6 s on 4 vCPUs (AMD EPYC 9R45).", "Our DFT code, r²SCAN DFPT Γ-point phonons, permittivity and Born charges with their ground state (10 atoms, 4×4×4 k-mesh, further k-points of its own for the field's response): 18 s on 16 vCPUs (AMD EPYC).", "pydefect, finite-size charge corrections, 41 runs: 2 to 3 s each on 4 vCPUs, summing to 86 s.", "Its runs, timed or not, include those on the perfect crystal, and the semilocal search for the defect's structures."]}}